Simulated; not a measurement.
{"series": "recombinative desorption, as the face changes (reaction: I* + H* → HI(g); crystal: Ge; cover of the other sites: none)", "what_changes": "the face", "about": "These values are gathered from the members' own records, and the series may have further members that aren't given here. A pair of members is compared in the methods that have both. The methods disagree on it if two put it in opposite orders, each by more than any stated margin, and it's otherwise too close to tell if one is within that margin. Signs are counted likewise. A percentage is null where the mean size is within the margin. Agreement between methods doesn't show that they're right.", "quantities": [{"quantity": "the largest rise on the whole way from the reactants to the products, any desorption included, in eV", "methods_and_checks": ["Plane-wave PAW DFT on slabs in the DFT code, with no zero-point terms. A learned potential proposed the structures, r²SCAN+rVV10 converged them, and any other method is a single point on those. This sort of step missed our check against measurements. Against 6 measured barriers to the desorption of H₂ from Si, Ge and diamond, and of HCl and HBr from Ge, with zero-point terms added and the lowest of our mechanisms for each, r²SCAN+rVV10 was off by 0.33 eV on average (15% of their mean size), and too high in 4. On the same structures the error was 0.34 eV (15%) in HSE06-D3(BJ), 0.43 eV (19%) in rev-vdW-DF2, 0.49 eV (21%) in RPBE. Of 8 differences over 0.3 eV between those cases, r²SCAN+rVV10 had the right sign in 8, and was off by 0.63 eV (39%) on average. Most of the references rest on desorption peaks with an assumed prefactor, and are uncertain by about 15%. The largest misses, on diamond, are each for one mechanism. RPBE has no dispersion term, so can put a state that dispersion binds, as it does a large adsorbed molecule, far too high. The methods' agreement is therefore also counted without it."], "members": [{"member": "(001)-2×1, at the two atoms of one dimer (Ge–I and Ge–H)", "note": "No saddle was found. Its own record lists a doubt.", "r²SCAN+rVV10": 2.24, "HSE06-D3(BJ)": 2.28, "rev-vdW-DF2": 1.86, "RPBE": 1.51}, {"member": "(111)-2×2 with adatoms, at an adatom and the nearest rest atom (Ge–I and Ge–H)", "note": "No saddle was found.", "r²SCAN+rVV10": 1.75, "HSE06-D3(BJ)": 1.86, "rev-vdW-DF2": 1.42, "RPBE": 1.24}], "agreement": {"margin": 0.03, "all methods but RPBE": {"on_each_member's_sign": {"agree": 2, "disagree": 0}, "on_each_pair's_order": {"agree": 1, "disagree": 0}}, "all methods": {"on_each_member's_sign": {"agree": 2, "disagree": 0}, "on_each_pair's_order": {"agree": 1, "disagree": 0}}, "HSE06-D3(BJ) against r²SCAN+rVV10": {"on_each_member's_sign": {"agree": 2, "disagree": 0}, "on_each_pair's_order": {"agree": 1, "disagree": 0}, "mean_difference": 0.075, "mean_absolute_difference_as_percent_of_the_mean_size": 3.8, "mean_absolute_difference_in_changes_between_members_as_percent_of_their_mean_size": 14.3}, "rev-vdW-DF2 against r²SCAN+rVV10": {"on_each_member's_sign": {"agree": 2, "disagree": 0}, "on_each_pair's_order": {"agree": 1, "disagree": 0}, "mean_difference": -0.355, "mean_absolute_difference_as_percent_of_the_mean_size": 17.8, "mean_absolute_difference_in_changes_between_members_as_percent_of_their_mean_size": 10.2}, "RPBE against r²SCAN+rVV10": {"on_each_member's_sign": {"agree": 2, "disagree": 0}, "on_each_pair's_order": {"agree": 1, "disagree": 0}, "mean_difference": -0.62, "mean_absolute_difference_as_percent_of_the_mean_size": 31.1, "mean_absolute_difference_in_changes_between_members_as_percent_of_their_mean_size": 44.9}}}, {"quantity": "the reaction energy, in eV", "methods_and_checks": ["Plane-wave PAW DFT on slabs in the DFT code, with no zero-point terms. A learned potential proposed the structures, r²SCAN+rVV10 converged them, and any other method is a single point on those. This sort of step missed our check against measurements. Against 6 measured barriers to the desorption of H₂ from Si, Ge and diamond, and of HCl and HBr from Ge, with zero-point terms added and the lowest of our mechanisms for each, r²SCAN+rVV10 was off by 0.33 eV on average (15% of their mean size), and too high in 4. On the same structures the error was 0.34 eV (15%) in HSE06-D3(BJ), 0.43 eV (19%) in rev-vdW-DF2, 0.49 eV (21%) in RPBE. Of 8 differences over 0.3 eV between those cases, r²SCAN+rVV10 had the right sign in 8, and was off by 0.63 eV (39%) on average. Most of the references rest on desorption peaks with an assumed prefactor, and are uncertain by about 15%. The largest misses, on diamond, are each for one mechanism. RPBE has no dispersion term, so can put a state that dispersion binds, as it does a large adsorbed molecule, far too high. The methods' agreement is therefore also counted without it."], "members": [{"member": "(001)-2×1, at the two atoms of one dimer (Ge–I and Ge–H)", "note": "Its own record lists a doubt.", "r²SCAN+rVV10": 2.24, "HSE06-D3(BJ)": 2.28, "rev-vdW-DF2": 1.86, "RPBE": 1.51}, {"member": "(111)-2×2 with adatoms, at an adatom and the nearest rest atom (Ge–I and Ge–H)", "r²SCAN+rVV10": 1.75, "HSE06-D3(BJ)": 1.86, "rev-vdW-DF2": 1.42, "RPBE": 1.24}], "agreement": {"margin": 0.03, "all methods but RPBE": {"on_each_member's_sign": {"agree": 2, "disagree": 0}, "on_each_pair's_order": {"agree": 1, "disagree": 0}}, "all methods": {"on_each_member's_sign": {"agree": 2, "disagree": 0}, "on_each_pair's_order": {"agree": 1, "disagree": 0}}, "HSE06-D3(BJ) against r²SCAN+rVV10": {"on_each_member's_sign": {"agree": 2, "disagree": 0}, "on_each_pair's_order": {"agree": 1, "disagree": 0}, "mean_difference": 0.075, "mean_absolute_difference_as_percent_of_the_mean_size": 3.8, "mean_absolute_difference_in_changes_between_members_as_percent_of_their_mean_size": 14.3}, "rev-vdW-DF2 against r²SCAN+rVV10": {"on_each_member's_sign": {"agree": 2, "disagree": 0}, "on_each_pair's_order": {"agree": 1, "disagree": 0}, "mean_difference": -0.355, "mean_absolute_difference_as_percent_of_the_mean_size": 17.8, "mean_absolute_difference_in_changes_between_members_as_percent_of_their_mean_size": 10.2}, "RPBE against r²SCAN+rVV10": {"on_each_member's_sign": {"agree": 2, "disagree": 0}, "on_each_pair's_order": {"agree": 1, "disagree": 0}, "mean_difference": -0.62, "mean_absolute_difference_as_percent_of_the_mean_size": 31.1, "mean_absolute_difference_in_changes_between_members_as_percent_of_their_mean_size": 44.9}}}]}